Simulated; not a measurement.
{"formula": "SrPt2Au10", "space_group": "Fmmm", "property": "electric field gradients and quadrupole couplings", "method": {"name": "r²SCAN", "program": "dft", "known_error": "These runs use's own PAW data, which differ from the ground state's."}, "notes": ["The gradients are for atoms at rest. Vzz is the tensor's principal value of largest size. A coupling is the size of eQVzz/h, for the isotope's tabulated quadrupole moment Q (Stone, IAEA, INDC(NDS)-0833, 2021). A site's number counts its element's sites in the structure's order.", "Spin–orbit coupling is left out, which can move the gradients at and beside Pt and Au. In our tests it moved some heavy elements' by next to nothing, and Bi's in Bi₂Se₃ by over half.", "We haven't compared a gradient at Pt with measurement, so the known error doesn't cover it."], "caution": "Some of these results are doubtful; see the notes after them.", "structure": {"cell": {"a": 5.704, "b": 13.058, "c": 13.253}, "sites": [["Sr", "4a", 0, 0, 0], ["Pt", "8d", 0.25, 0, 0.25], ["Au", "8e", 0.25, 0.25, 0], ["Au", "16m", 0, 0.1089, 0.3896], ["Au", "16m", 0, 0.1697, 0.174]], "relaxed_in": "r²SCAN", "starting_structure": "a calculated one from the Alexandria database"}, "values": {"sites": {"Sr": {"Vzz_1e21_V_per_m2": -2.21, "asymmetry": 0.87, "isotope": "87Sr", "quadrupole_coupling_size_MHz": 16.3, "highest_NQR_line_MHz": 2.54}, "Pt": {"Vzz_1e21_V_per_m2": -17.8, "asymmetry": 0.34}, "Au1": {"Vzz_1e21_V_per_m2": -18.4, "asymmetry": 0.94, "Vzz_axis": "at 39° to its shortest bond (to Au)", "isotope": "197Au", "quadrupole_coupling_size_MHz": 243, "highest_NQR_line_MHz": 138}, "Au2": {"Vzz_1e21_V_per_m2": -24.6, "asymmetry": 0.16, "Vzz_axis": "at 32° to its shortest bond (to Pt)", "isotope": "197Au", "quadrupole_coupling_size_MHz": 326, "highest_NQR_line_MHz": 164}, "Au3": {"Vzz_1e21_V_per_m2": -15.0, "asymmetry": 0.85, "Vzz_axis": "at 34° to its shortest bond (to Pt)", "isotope": "197Au", "quadrupole_coupling_size_MHz": 199, "highest_NQR_line_MHz": 111}}}, "ground_state": {"method": "r²SCAN", "program": "dft", "energy_above_hull_meV_per_atom": 22, "magnetic_order": "none"}, "notes_on_the_results": {"notes": ["By Löwdin's projections in the DFT code, Au1's d orbitals hold 9.72 electrons, and dxy + dx²−y² − (dxz + dyz)/2 − dz² is +0.03, with z along the axis of Vzz; Au2's d orbitals hold 9.73 electrons, and dxy + dx²−y² − (dxz + dyz)/2 − dz² is +0.05, with z along the axis of Vzz; Au3's d orbitals hold 9.78 electrons, and dxy + dx²−y² − (dxz + dyz)/2 − dz² is +0.04, with z along the axis of Vzz. These counts move charge from anions to cations, so they compare only between sites with like neighbours, and to about 0.03 electron. A positive imbalance makes Vzz more positive, but uneven p orbitals, which aren't counted, often outweigh it.", "The gradient at Pt is what is left of large parts that cancel.", "The gradient at Au1, Au2 and Au3 is less sure than the known error says. Those of linear gold(I) were 11 to 38% too small, and those of square-planar gold(III) up to 1.9 mm/s off, most of all where the measured one is near zero.", "At Sr and Pt, a coarser mesh of k-points may change the gradient by up to a quarter, or by 0.04 × 10²¹ V/m² where it is small.", "Where the asymmetry is near 1, Vzz's sign and axis say little."]}, "run_times": {"this_property": ["r²SCAN single point with electric field gradients (13 atoms, 768 k-points): 2.5 min on 4 vCPUs (Intel Xeon).", "r²SCAN single point with electric field gradients on a coarser k-mesh as a check (13 atoms, 360 k-points): 80 s on 4 vCPUs (Intel Xeon).", "r²SCAN single point (13 atoms, 360 k-points): 20 s on 16 vCPUs (Intel Xeon).", "Together these used 20 vCPU-minutes."]}}